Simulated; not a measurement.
{"material": "amorphous Fe₆₈B₁₄Ga₁₂Zr₆", "nominal_atomic_percent": {"B": 14.0, "Fe": 68.0, "Ga": 12.0, "Zr": 6.0}, "how_its_cells_were_made": "The learned potential PET-OMat-S 1.0 cooled 4 melts of about 100 atoms (starting temperature 2500 to 2700 K) at 69 to 76 K/ps, with its pressure corrected to DFT's, to 45% of their starting temperature, and then to 300 K in a few ps. VASP, in r²SCAN at one k-point, with collinear spin from a ferromagnetic start, then relaxed each glass's atoms and volume at 0 K. So fast a quench leaves more disorder than a real glass has, and the composition may really crystallise or unmix.", "cell": "Number 1 of 4. One cell's values scatter about the glass's.", "atoms_in_the_cell": {"B": 14, "Fe": 68, "Ga": 12, "Zr": 6}, "structure": {"method": "A learned potential's quench, relaxed in r²SCAN by VASP.", "cubic_cell_side_angstrom": 10.597, "positions_angstrom": {"B": [[6.6, 0.81, 8.6], [5.65, 2.74, 5.38], [7.46, 8.22, 6.26], [10.02, 5.97, 9.18], [9.84, 8.92, 4.05], [4.19, 9.63, 6.78], [2.41, 0.62, 3.37], [7.69, 5.57, 4.21], [10.29, 6.08, 6.04], [9.92, 3.15, 3.03], [8.05, 0.4, 0.74], [8.83, 6.0, 2.92], [6.47, 2.72, 3.81], [1.5, 5.8, 2.51]], "Fe": [[7.9, 5.94, 9.24], [9.08, 9.29, 7.01], [6.53, 7.36, 4.53], [1.3, 3.83, 3.34], [0.75, 2.73, 0.85], [8.81, 6.52, 0.8], [1.09, 9.51, 3.26], [2.47, 7.5, 1.73], [4.6, 8.93, 8.69], [10.28, 4.84, 1.91], [10.01, 8.19, 9.39], [3.31, 5.56, 7.54], [0.53, 7.89, 5.42], [6.9, 1.71, 2.09], [2.92, 2.5, 2.47], [2.13, 1.8, 5.05], [0.49, 1.38, 2.93], [2.67, 9.92, 5.12], [7.43, 1.97, 9.99], [4.33, 6.26, 5.28], [4.39, 0.86, 9.01], [8.87, 7.23, 4.98], [9.74, 4.39, 7.17], [9.71, 4.86, 4.49], [2.16, 0.38, 1.2], [9.22, 10.36, 2.53], [5.93, 2.19, 7.38], [10.28, 0.35, 0.29], [6.74, 6.2, 2.34], [3.54, 9.63, 2.83], [10.59, 0.12, 8.35], [6.35, 10.07, 7.11], [7.94, 4.0, 2.85], [9.04, 2.32, 1.3], [8.04, 9.67, 4.82], [9.84, 2.27, 9.22], [6.33, 7.55, 0.34], [2.46, 4.65, 1.05], [8.36, 8.06, 2.73], [3.46, 5.28, 3.16], [0.05, 7.16, 3.01], [2.98, 7.83, 6.55], [5.16, 3.59, 2.14], [6.27, 10.18, 10.21], [3.82, 3.4, 4.67], [9.4, 4.29, 10.24], [4.37, 0.99, 6.08], [0.69, 6.29, 0.31], [2.45, 0.2, 7.4], [3.31, 2.74, 7.41], [1.65, 1.41, 9.37], [3.09, 2.53, 0.05], [2.48, 7.46, 4.1], [10.37, 2.67, 5.05], [5.84, 4.7, 4.33], [5.07, 9.34, 4.88], [8.36, 8.95, 0.5], [7.66, 3.54, 5.52], [0.93, 6.4, 7.72], [8.55, 1.72, 3.89], [5.43, 7.8, 6.73], [5.26, 4.41, 6.72], [4.61, 1.21, 3.63], [8.42, 10.49, 9.19], [1.96, 9.68, 9.74], [10.6, 0.11, 5.23], [6.59, 0.94, 5.01], [9.23, 7.0, 7.48]], "Ga": [[1.01, 8.79, 7.57], [7.34, 8.31, 8.7], [4.62, 5.81, 0.95], [4.72, 7.49, 2.97], [0.31, 8.69, 1.03], [0.8, 2.21, 7.16], [4.14, 9.16, 0.5], [4.79, 1.17, 1.01], [7.11, 4.32, 0.57], [5.44, 6.4, 8.73], [7.6, 3.71, 8.23], [7.25, 5.85, 6.55]], "Zr": [[1.4, 4.2, 9.1], [4.88, 3.82, 9.48], [1.78, 4.91, 5.65], [8.59, 1.37, 6.85], [2.86, 7.06, 9.64], [6.38, 9.75, 2.45]]}}, "density": {"method": "The volume that VASP's r²SCAN gave after the learned potential's quench.", "known_error": "Against 31 measured amorphous metals it was 3% high on average, and its root-mean-square error in a change was 9%.", "g_per_cm3": 7.44}}